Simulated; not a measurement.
{"material": "In(101) on Mg₂SiO₄(100) (olivine structure)", "family": "metal films on oxides and halides", "design": {"metal": "In(101)", "substrate": "Mg2SiO4(100)"}, "interface": "In(101) on Mg₂SiO₄(100) (olivine structure)", "metal_structure": "body-centred tetragonal", "model": "A clean film on a clean face, at 0 K. It is strained to a common cell with at least six of its atoms to a layer, and never to a smaller one or a multiple of that, even where the two lattices match, so it usually meets the face at many different sites. The work of adhesion is the work to part them, or twice the metal's surface energy if that is less. The contact angle follows from it by the Young–Dupré equation.", "method": "r²SCAN+rVV10 with PAW at 450 eV, in the DFT code. The learned potential PET-MAD searched for the face's reconstruction and the film's placing, and DFT relaxed the lowest that it found, with the ceramic's lower half held and the film's outer layers rigid. There is no dipole correction. Each material's crystal and surface energy, and an insulator's band edges, were calculated once beforehand, and aren't among this design's timed runs.", "check_against_measurements": {"summary": "The work of adhesion was compared with published wetting, mostly read at second hand (Harding 1970, Ogino 1973, Li 1992, Gladkikh 2015, and others). Nearly all is of liquid drops, whose works were divided by 0.78, the median ratio of the liquids' measured tensions to the calculated surface energies. On 46 pairs, changes were 0.73 J/m² off, against 0.84 for predicting none, but changes of substrate alone were no better than predicting none, and Fe, Co and Ni on silica came out about 1 J/m² too low. So the least change is supported only for a change of metal. A single contact angle, fitted to all pairs, does better, at 0.60. Pairs that reacted in the laboratory were left out, though some are allowed here, such as Ti on MgO. The angle was not scored, and the height and the barrier are unchecked. Three pairs that were found later, on Y₂O₃ and BaTiO₃, were missed by 0.4 to 0.6 J/m², and leave those figures nearly as they are. Only 16 of the listed crystals were compared, so the rest are unchecked, as are films of Sb, Bi and compounds.", "properties": {"work of adhesion": {"bar": "missed, with an error in a change of 0.73 J/m² where at most 0.45 was allowed, and 73% of signs right where 80% were needed", "least_change_taken_as_resolved": "0.8 J/m²"}}, "failed": {"a work of adhesion's change between two substrates": "an error in a change of 0.68 J/m², against a bar of 0.45 and 0.60 for predicting no change"}}, "caution": "Some of these results are doubtful; see the notes after them.", "work_of_adhesion_J_per_m2": 0.68, "work_to_part_J_per_m2": 0.68, "work_to_part_before_sides_relax_J_per_m2": 0.99, "work_to_part_by_PET_MAD_J_per_m2": 0.36, "given_back_as_sides_relax_J_per_m2": {"film": 0.14, "ceramic": 0.17}, "contact_angle_degrees": 71, "metal_surface_energy_J_per_m2": 0.52, "ceramic_surface_energy_mean_of_both_faces_J_per_m2": 1.37, "first_layer_above_highest_ceramic_atom_angstrom": 2.31, "first_layer_to_nearest_ceramic_atom": {"In–Mg": {"least_angstrom": 3.05, "mean_angstrom": 3.21, "film_atoms": 6, "film_atoms_near_the_least": 5, "near_means_within_angstrom": 0.35}, "In–O": {"least_angstrom": 2.46, "mean_angstrom": 3.15, "film_atoms": 6, "film_atoms_near_the_least": 2, "near_means_within_angstrom": 0.35}, "In–Si": {"least_angstrom": 3.22, "mean_angstrom": 4.03, "film_atoms": 6, "film_atoms_near_the_least": 1, "near_means_within_angstrom": 0.35}}, "in_the_top_angstrom_of_a_cell_of_the_bare_face": "1 Mg, 2 O and 1 Si", "area_angstrom2": 56.5, "film_principal_strains": [0.0121, -0.0205], "angle_as_laid_between_film_shortest_in_plane_bond_and_face_shortest_repeat_degrees": 0.0, "k_mesh": [4, 3, 1], "electron_barrier_with_HSE06_edges_eV": 2.8, "ceramic_HSE06_gap_on_its_mesh_eV": 6.75, "barrier_range_over_the_middle_atoms_eV": 0.25, "barrier_definition": "The bulk's HSE06 conduction edge, lined up on the electrostatic potential at the slab's middle atoms, less the slab's r²SCAN+rVV10 Fermi level. The range is the span of those atoms' line-ups. That span is between single sites of a thin, relaxed slab, and isn't the mean's error. In 173 test designs the innermost atoms alone moved the mean by at most about 0.25 eV.", "bulk_HSE06_and_r2SCAN_edges_seconds_on_16_CPUs": 66, "crystals": ["Mg₂SiO₄ is indexed in Pnma, with a = 10.146 Å, b = 5.956 Å, c = 4.743 Å, as DFT relaxed it. It started from the Crystallography Open Database's entry 9014297, which PET-MAD relaxed first."], "structure_relaxed_by_PET_MAD": {"cell_angstrom": [[-5.956, 0.0, 0.0], [0.0, -9.486, 0.0], [0.0, 0.0, 30.692]], "elements": ["Mg", "Mg", "O", "O", "O", "O", "Si", "Si", "O", "O", "O", "O", "Mg", "Mg", "Mg", "Mg", "O", "O", "O", "O", "Si", "Si", "O", "O", "O", "O", "Mg", "Mg", "Mg", "Mg", "O", "O", "O", "O", "Si", "Si", "O", "O", "O", "O", "Mg", "Mg", "Mg", "Mg", "O", "O", "O", "O", "Si", "Si", "O", "O", "O", "O", "Mg", "Mg", "In", "In", "In", "In", "In", "In", "In", "In", "In", "In", "In", "In", "In", "In", "In", "In", "In", "In", "In", "In", "In", "In", "In", "In"], "positions_angstrom": [[-1.492, -2.17, 5.5], [-1.492, -6.914, 5.5], [-3.137, -1.334, 5.678], [-3.137, -6.077, 5.678], [-5.801, -1.334, 5.678], [-5.801, -6.078, 5.678], [-4.469, -1.987, 6.356], [-4.469, -6.73, 6.356], [-4.469, -3.578, 6.511], [-4.469, -8.321, 6.511], [-1.491, -3.488, 6.859], [-1.491, -8.232, 6.859], [-5.908, -4.72, 7.341], [-5.908, -9.463, 7.341], [-3.03, -4.72, 7.342], [-3.03, -9.463, 7.342], [-4.469, -1.28, 7.875], [-4.469, -6.024, 7.875], [-1.491, -1.132, 8.245], [-1.491, -5.875, 8.245], [-1.49, -2.739, 8.363], [-1.49, -7.482, 8.363], [-2.788, -3.445, 9.05], [-2.788, -8.188, 9.05], [-0.193, -3.444, 9.05], [-0.193, -8.188, 9.05], [-4.467, -2.413, 9.618], [-4.467, -7.156, 9.618], [-1.49, -0.041, 10.2], [-1.489, -4.797, 10.195], [-3.165, -1.075, 10.772], [-3.171, -5.816, 10.781], [-5.762, -1.068, 10.766], [-5.764, -5.822, 10.773], [-4.462, -0.36, 11.462], [-4.472, -5.108, 11.47], [-4.47, -3.497, 11.536], [-4.464, -8.238, 11.539], [-1.475, -3.662, 11.921], [-1.494, -8.436, 11.952], [-0.028, -2.357, 12.434], [-0.025, -7.121, 12.486], [-2.952, -2.368, 12.475], [-2.95, -7.112, 12.479], [-4.467, -1.111, 12.958], [-4.475, -5.839, 12.977], [-1.48, -1.249, 13.373], [-1.485, -5.982, 13.293], [-1.505, -4.397, 13.414], [-1.482, -9.126, 13.47], [-2.832, -3.733, 14.088], [-2.833, -8.474, 14.137], [-0.171, -3.717, 14.131], [-0.137, -8.484, 14.125], [-4.464, -4.656, 14.52], [-4.468, -9.422, 14.492], [-6.826, -2.387, 16.016], [-9.778, -1.348, 17.156], [-6.047, -5.511, 17.226], [-9.039, -4.401, 17.313], [-6.14, 0.85, 17.102], [-8.969, -7.54, 16.678], [-5.525, -0.896, 19.776], [-8.455, 0.485, 19.658], [-5.44, -3.976, 19.818], [-8.38, -2.611, 19.831], [-5.353, -7.229, 19.866], [-8.349, -5.902, 19.886], [-7.153, -1.096, 22.493], [-10.131, 0.486, 22.493], [-7.153, -4.258, 22.493], [-10.131, -2.677, 22.493], [-7.153, -7.42, 22.493], [-10.131, -5.839, 22.493], [-5.968, -2.677, 25.192], [-8.945, -1.096, 25.192], [-5.968, -5.839, 25.192], [-8.945, -4.258, 25.192], [-5.968, 0.485, 25.192], [-8.945, -7.42, 25.192]]}, "structure_relaxed_by_DFT": {"cell_angstrom": [[-5.956, 0.0, 0.0], [0.0, -9.486, 0.0], [0.0, 0.0, 30.692]], "elements": ["Mg", "Mg", "O", "O", "O", "O", "Si", "Si", "O", "O", "O", "O", "Mg", "Mg", "Mg", "Mg", "O", "O", "O", "O", "Si", "Si", "O", "O", "O", "O", "Mg", "Mg", "Mg", "Mg", "O", "O", "O", "O", "Si", "Si", "O", "O", "O", "O", "Mg", "Mg", "Mg", "Mg", "O", "O", "O", "O", "Si", "Si", "O", "O", "O", "O", "Mg", "Mg", "In", "In", "In", "In", "In", "In", "In", "In", "In", "In", "In", "In", "In", "In", "In", "In", "In", "In", "In", "In", "In", "In", "In", "In"], "positions_angstrom": [[-1.492, -2.17, 5.5], [-1.492, -6.914, 5.5], [-3.137, -1.334, 5.678], [-3.137, -6.077, 5.678], [-5.801, -1.334, 5.678], [-5.801, -6.078, 5.678], [-4.469, -1.987, 6.356], [-4.469, -6.73, 6.356], [-4.469, -3.578, 6.511], [-4.469, -8.321, 6.511], [-1.491, -3.488, 6.859], [-1.491, -8.232, 6.859], [-5.908, -4.72, 7.341], [-5.908, -9.463, 7.341], [-3.03, -4.72, 7.342], [-3.03, -9.463, 7.342], [-4.469, -1.28, 7.875], [-4.469, -6.024, 7.875], [-1.491, -1.132, 8.245], [-1.491, -5.875, 8.245], [-1.49, -2.739, 8.363], [-1.49, -7.482, 8.363], [-2.788, -3.445, 9.05], [-2.788, -8.188, 9.05], [-0.193, -3.444, 9.05], [-0.193, -8.188, 9.05], [-4.467, -2.413, 9.618], [-4.467, -7.156, 9.618], [-1.485, -0.037, 10.187], [-1.484, -4.8, 10.178], [-3.157, -1.071, 10.77], [-3.164, -5.82, 10.775], [-5.757, -1.065, 10.767], [-5.757, -5.822, 10.776], [-4.455, -0.359, 11.464], [-4.46, -5.112, 11.469], [-4.46, -3.499, 11.522], [-4.457, -8.236, 11.536], [-1.478, -3.658, 11.888], [-1.492, -8.439, 11.938], [-0.014, -2.368, 12.402], [-0.012, -7.121, 12.478], [-2.947, -2.371, 12.432], [-2.945, -7.115, 12.465], [-4.456, -1.114, 12.956], [-4.458, -5.823, 12.986], [-1.471, -1.258, 13.376], [-1.478, -5.985, 13.273], [-1.485, -4.399, 13.375], [-1.471, -9.124, 13.45], [-2.794, -3.711, 14.081], [-2.821, -8.488, 14.127], [-0.157, -3.707, 14.079], [-0.115, -8.496, 14.088], [-4.448, -4.627, 14.538], [-4.457, -9.45, 14.517], [-7.176, -2.269, 15.772], [-9.991, -1.568, 17.083], [-6.242, -5.349, 17.171], [-9.161, -4.553, 17.32], [-6.08, 0.997, 17.074], [-8.942, -7.701, 16.662], [-5.528, -0.885, 19.616], [-8.462, 0.353, 19.522], [-5.33, -3.954, 19.697], [-8.221, -2.725, 19.644], [-5.27, -7.184, 19.71], [-8.264, -6.054, 19.748], [-7.202, -1.052, 22.231], [-10.18, 0.529, 22.231], [-7.202, -4.214, 22.231], [-10.18, -2.633, 22.231], [-7.202, -7.376, 22.231], [-10.18, -5.795, 22.231], [-6.016, -2.633, 24.93], [-8.994, -1.052, 24.93], [-6.016, -5.795, 24.93], [-8.994, -4.214, 24.93], [-6.016, 0.529, 24.93], [-8.994, -7.376, 24.93]]}, "notes_on_the_results": {"warnings": ["The first layer's atoms have moved sideways against one another by 0.6 Å in rms, so that layer has turned or rearranged under the rest of the film, and the results are for that structure. In PET-MAD this placing takes 0.36 J/m² to part, against a median of 0.37 for all 16.", "The ceramic's top, from which the height is taken, is at its highest Mg, and 0.24 Å above the bare face's. Of the atoms in its outer 1 Å, 2 of 2 Mg have risen by 0.22 to 0.24 Å. The rest have kept their heights within 0.1 Å."]}, "run_times": ["search of a film's placings with PET-MAD (80 atoms): 92 s on 16 vCPUs (AMD EPYC).", "r²SCAN+rVV10 relaxation of a slab, 5 runs (24 to 80 atoms): 44 to 217 s each on 16 vCPUs (AMD EPYC).", "r²SCAN+rVV10 levels of a slab (80 atoms): 34 s on 16 vCPUs (AMD EPYC)."]}